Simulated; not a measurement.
{"formula": "MgGeP2", "space_group": "P-4m2", "property": "electronic permittivity and Born charges", "method": {"name": "HSE06 perturbation theory, with the ions held, on the structure from r²SCAN", "program": "dft", "known_error": "In our tests of HSE06 on 19 crystals without moments, the electronic permittivity was typically 2% from the measured one, and at worst 35% too low."}, "notes": ["The indices and the reflectance, at normal incidence, hold well below the gap and above the vibrations, and the polarisability is by Clausius and Mossotti's relation. A single permittivity is a mean over directions, and the single index and the reflectance follow from the mean electronic permittivity. The principal indices are listed lowest first, and the birefringence is their spread.", "Tensors have x along a and y in the plane of a and b, and a Born tensor is that of the atom at its site's listed position, with a row for each direction of the field.", "The structure's stability wasn't tested in HSE06."], "caution": "Some of these results are doubtful; see the notes after them.", "structure": {"cell": {"a": 3.85, "c": 5.927}, "sites": [["Mg", "1a", 0, 0, 0], ["Ge", "1c", 0.5, 0.5, 0.5], ["P", "2g", 0, 0.5, 0.2693]], "relaxed_in": "r²SCAN", "starting_structure": "a calculated one from the Materials Project"}, "values": {"electronic_permittivity": 8.19, "refractive_index": 2.86, "principal_refractive_indices": [2.773, 2.906, 2.906], "birefringence": 0.133, "reflectance_below_the_gap": 0.232, "electronic_polarisability_Å3_per_formula_unit": 14.8, "electronic_permittivity_tensor": [[8.44, 0, 0], [0, 8.44, 0], [0, 0, 7.69]], "born_charges_e": [{"site": "Mg", "mean": 1.85, "tensor": [[1.47, 0, 0], [0, 1.47, 0], [0, 0, 2.61]]}, {"site": "Ge", "mean": 2.3, "tensor": [[2.7, 0, 0], [0, 2.7, 0], [0, 0, 1.51]]}, {"site": "P", "mean": -2.07, "tensor": [[-2.48, 0, 0], [0, -1.68, 0], [0, 0, -2.06]]}]}, "ground_state": {"method": "r²SCAN", "program": "dft", "energy_above_hull_meV_per_atom": 72, "magnetic_order": "none"}, "notes_on_the_results": {"notes": ["Where the gap without exact exchange is narrow or closed, as it is here, HSE06's electronic permittivity can be far off.", "The remaining notes are on the crystal's structure and ground state.", "Another structure of this formula, one from the Materials Project in space group I-42d, lies 68 meV per atom below the crystal.", "At its size, the gap in r²SCAN is typically 20 to 40% too narrow, by our tests, and can be under half the real one."]}, "run_times": {"this_property": ["HSE06 single point (4 atoms, 96 k-points): 10 s on 16 vCPUs (AMD EPYC).", "HSE06 DFPT permittivity and Born charges with their ground state (4 atoms, 96 k-points, 1,960-point k-mesh for the field's response in a reduced basis, 3,888-point k-mesh for the sum of the electric susceptibility, 18-point k-mesh for the exact exchange in that response): 4.0 min on 16 vCPUs (AMD EPYC).", "Together these used 67 vCPU-minutes."]}}